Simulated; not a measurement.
{"material": "amorphous Al₇₀Ta₂₄Ti₆ oxide", "nominal_atomic_percent": {"Al": 25.27, "O": 63.9, "Ta": 8.66, "Ti": 2.17}, "how_its_cells_were_made": "The learned potential PET-MAD-S 1.6 cooled 6 melts of about 99 atoms (starting temperature 3800 to 4300 K) at 83 to 94 K/ps, with its pressure corrected to DFT's, to 45% of their starting temperature, and then to 300 K in a few ps. VASP, in r²SCAN+rVV10 without spin, then relaxed each glass's atoms and volume at 0 K. Springs kept the hot anions from pairing. So fast a quench leaves more disorder than a real glass has, and the composition may really crystallise or unmix.", "cell": "Number 6 of 6. One cell's values scatter about the glass's.", "atoms_in_the_cell": {"Al": 25, "O": 64, "Ta": 9, "Ti": 2}, "structure": {"method": "A learned potential's quench, last relaxed in r²SCAN+rVV10 by our DFT code.", "cubic_cell_side_angstrom": 10.328, "positions_angstrom": {"Al": [[6.86, 5.78, 6.84], [8.02, 8.29, 8.35], [7.11, 4.81, 9.79], [5.77, 3.72, 2.11], [0.64, 1.98, 4.1], [10.22, 5.25, 9.36], [9.57, 5.93, 6.56], [6.49, 7.4, 1.03], [5.6, 2.21, 9.6], [0.67, 8.09, 7.83], [2.99, 10.16, 4.74], [7.02, 9.82, 0.55], [3.56, 0.76, 7.62], [3.29, 7.43, 6.36], [8.94, 5.99, 1.67], [5.2, 8.85, 3.15], [2.0, 8.13, 2.54], [0.39, 8.08, 0.11], [8.02, 1.76, 1.33], [4.52, 6.0, 8.99], [0.27, 2.9, 1.11], [5.83, 9.45, 6.04], [9.81, 10.08, 2.46], [0.37, 8.59, 5.16], [3.57, 6.0, 1.07]], "O": [[5.06, 0.69, 6.46], [4.22, 10.28, 3.45], [9.65, 8.46, 9.04], [1.41, 2.56, 5.72], [9.37, 9.16, 3.93], [10.07, 0.93, 5.19], [6.12, 4.5, 3.78], [6.72, 1.14, 0.14], [3.58, 5.89, 5.38], [10.05, 6.44, 0.34], [3.77, 7.15, 8.0], [1.97, 2.39, 1.07], [8.29, 0.05, 1.64], [6.38, 6.68, 5.29], [1.72, 9.11, 4.05], [4.78, 2.33, 2.49], [8.18, 6.72, 7.53], [3.15, 9.79, 1.12], [1.95, 1.56, 8.43], [7.48, 2.98, 2.47], [4.21, 8.73, 5.61], [0.93, 6.81, 3.19], [2.32, 7.2, 0.99], [4.0, 1.91, 0.11], [2.23, 1.3, 3.58], [10.12, 4.46, 1.9], [2.38, 0.31, 6.35], [4.0, 3.0, 5.51], [6.84, 2.5, 8.18], [6.97, 9.1, 7.25], [0.58, 9.03, 1.58], [7.09, 2.35, 5.29], [2.54, 4.13, 7.7], [8.67, 4.43, 9.14], [9.73, 3.35, 4.2], [0.04, 9.4, 6.75], [9.88, 2.85, 7.33], [0.91, 3.88, 9.86], [3.54, 4.85, 9.98], [1.59, 7.7, 6.3], [4.06, 9.89, 8.83], [8.38, 7.71, 2.11], [0.33, 6.23, 7.98], [4.45, 5.1, 2.27], [9.39, 7.25, 5.32], [0.66, 5.17, 5.62], [6.06, 3.65, 0.27], [9.2, 2.32, 0.19], [9.38, 0.73, 8.33], [6.2, 7.14, 2.92], [7.19, 8.36, 9.95], [6.59, 9.14, 4.38], [7.33, 5.79, 0.88], [3.83, 7.55, 3.14], [8.6, 5.65, 3.48], [6.15, 5.63, 8.58], [4.8, 7.03, 0.19], [2.04, 4.14, 3.69], [8.24, 4.8, 5.98], [10.21, 1.54, 2.46], [1.73, 8.52, 9.24], [5.71, 4.47, 6.52], [4.38, 2.38, 8.19], [5.8, 9.08, 1.52]], "Ta": [[3.4, 1.24, 2.01], [8.0, 7.74, 3.99], [0.41, 1.04, 6.91], [5.62, 2.64, 6.5], [0.49, 5.1, 3.68], [4.97, 6.05, 4.0], [7.92, 3.78, 4.36], [2.63, 3.02, 9.47], [2.45, 4.07, 5.87]], "Ti": [[3.43, 8.7, 9.96], [8.74, 2.39, 8.59]]}}, "density": {"method": "The volume that VASP's r²SCAN+rVV10 gave after the learned potential's quench.", "known_error": "It was 4% from the measured density (root mean square) in 45 oxide glasses and dense films.", "g_per_cm3": 5.16}, "thermal_conductivity": {"method": "Calculated by the harmonic theory of Allen and Feldman, in r²SCAN+rVV10 without spin, by our plane-wave PAW DFT code. That relaxed the cell's atoms again at its volume, to 0.003 eV/Å, and found its force constants by perturbation theory, at 500 eV and Γ. They were interpolated to 4×4×4 wavevectors, with the long-ranged forces of the Born charges. A mode's diffusivity sums its couplings to the others by the heat flux, and we gave that sum's delta function a Gaussian's standard deviation of 1.4 meV, which is four spacings of the lower half of the modes. The modes have Bose–Einstein statistics, and the structure is frozen at every temperature. Anharmonicity, the long free paths of sound waves, any electrons' heat and a film's interfaces are left out.", "known_error": "It usually reads low, and it failed its check on films. For about 55 bulk oxide glasses at room temperature, it gave a median 0.8 of the measured value, and 0.65 to 1.1 for eight in ten. About a quarter of those were measured as diffusivities, which we multiplied by our own heat capacities. For 19 oxide and nitride films the median was 0.8 too, but that range was 0.5 to 1.6, and it predicted the changes between one laboratory's films no better than assuming none. In–Zn and In–Ga–Zn oxides read 0.45 to 0.75, and no oxide of Hf or Zr could be checked. Other temperatures are nearly unchecked, and the cold values can be much lower still, as Si₃N₄'s was at 100 K.", "at_300_k_w_per_m_k": 1.12, "along_x_y_and_z_at_300_k_w_per_m_k": [1.13, 1.01, 1.22], "by_temperature_w_per_m_k": {"100 K": 0.426, "150 K": 0.671, "200 K": 0.865, "250 K": 1.01, "300 K": 1.12, "400 K": 1.26, "500 K": 1.34, "600 K": 1.39}}, "dielectric_response": {"method": "Perturbation theory in r²SCAN+rVV10 by our DFT code, on a shifted 2×2×2 mesh, with the ions' part from the harmonic modes at Γ. One soft mode can dominate that part in a cell.", "known_error": "These weren't themselves checked against measurements. In 356 oxide cells both constants were a median 2% above those of a method in VASP, whose static constant erred by about 25% against measured oxides. That one was 1.6 to 1.8 times too high for five of nine films with much La or Zr, and only 0.4 to 0.6 of the four highest measured constants, those of Nb₂O₅, SrTa₂O₆, LaLuO₃ and a bismuth borate.", "electronic_dielectric_constant": 3.58, "static_dielectric_constant": 13.1, "mean_born_charges_e": {"Al": 3.0, "O": -2.09, "Ta": 5.56, "Ti": 4.22}}, "run_times": ["r²SCAN+rVV10 relaxation, perturbation theory with a field and Allen–Feldman sums in our DFT code (100 atoms): 346 s on 16 vCPUs (AMD EPYC)."]}